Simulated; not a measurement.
{"formula": "Fe5Ti3O12", "space_group": "P1", "property": "effective masses", "method": {"name": "r²SCAN+U without spin–orbit coupling or phonons, as the bare bands' conductivity masses, averaged over each edge's carriers at 300 K", "program": "The DFT code and BoltzTraP2 26.3.1"}, "notes": ["A carrier's mass is the harmonic mean over directions.", "The distance to the next band is the least at one k-point, among the states within 0.1 eV of the edge.", "A density-of-states mass is that of one band with both spins which would hold as many carriers.", "The moments are held in their order, which a real crystal may have lost at 300 K. Another order, even of nearly the same energy, can halve or double a heavy mass.", "Values are capped at 50 mₑ. A heavier mass is only rough, and the interpolation's noise can make it far too light.", "These masses can depend strongly on the U, and with the same U two codes differed by a quarter in one of our tests. Real carriers in such a crystal may hop as small polarons, which are left out.", "Coordinates of k are in the reciprocal axes of the conventional cell.", "The remaining notes are on the crystal's structure and ground state.", "In our tests on oxides, the gap in r²SCAN with a U missed measured ones by 0.5 eV on average, and was about as often too wide as too narrow.", "r²SCAN+U can choose the wrong magnetic order, or give one to a crystal that really has none."], "caution": "Some of these results are doubtful; see the notes after them.", "values": {"electron_mass_mₑ": 16, "electron_masses_by_direction_mₑ": {"at 19° from [11−1]": 12, "at 20° from [1−10]": 15, "at 12° from [101]": 23}, "electron_density_of_states_mass_mₑ": 17, "effective_density_of_conduction_states_at_300_K_per_cm3": 1.7e+21, "conduction_bottom_at": "near k = (0.37, 0.08, −0.46)", "distance_to_the_next_conduction_band_of_its_spin_eV": 0.02, "distance_to_the_conduction_bottom_of_the_other_spin_eV": 0.0, "hole_mass_mₑ": 19, "hole_masses_by_direction_mₑ": {"at 2° from the normal to the bc plane": 9.0, "at 4° from the normal to the ac plane": 36, "at 4° from c": "over 50"}, "hole_density_of_states_mass_mₑ": 12, "effective_density_of_valence_states_at_300_K_per_cm3": 1e+21, "valence_top_at": "Γ", "distance_to_the_next_valence_band_of_its_spin_eV": 0.06, "distance_to_the_valence_top_of_the_other_spin_eV": 0.04}, "structure": {"cell": {"a": 5.121, "b": 5.524, "c": 7.417, "alpha": 95.29, "beta": 90.18, "gamma": 89.54}, "sites": [["Fe", "1a", 0, 0, 0], ["Fe", "1a", 0.0013, 0.4244, 0.7967], ["Fe", "1a", 0.4942, 0.9341, 0.793], ["Fe", "1a", 0.5083, 0.9346, 0.2874], ["Fe", "1a", 1.0075, 0.428, 0.2918], ["Ti", "1a", 0.0013, 1, 0.4963], ["Ti", "1a", 0.4987, 0.5107, 0.0043], ["Ti", "1a", 0.5003, 0.5025, 0.5018], ["O", "1a", 0.1258, 0.0639, 0.2487], ["O", "1a", 0.1806, 0.3655, 0.5583], ["O", "1a", 0.1874, 0.7097, 0.906], ["O", "1a", 0.3008, 0.239, 0.914], ["O", "1a", 0.3324, 0.8609, 0.5444], ["O", "1a", 0.3805, 0.552, 0.2417], ["O", "1a", 0.6492, 0.5511, 0.7371], ["O", "1a", 0.6566, 0.8599, 0.0412], ["O", "1a", 0.6926, 0.2327, 0.4205], ["O", "1a", 0.8181, 0.7237, 0.4173], ["O", "1a", 0.8234, 0.365, 0.0385], ["O", "1a", 0.8761, 0.0647, 0.7359]], "relaxed_in": "r²SCAN+U (U = 2.5 eV on Fe and 1.4 eV on Ti)", "starting_structure": "a calculated one from the Materials Project"}, "ground_state": {"method": "r²SCAN+U", "program": "dft", "energy_above_hull_meV_per_atom": 28, "magnetic_order": "ferrimagnetic"}, "notes_on_the_results": {"notes": ["Holes, whose edge lies at Γ: 8.98 mₑ at 2° from the normal to the bc plane, 36.1 at 4° from the normal to the ac plane and 56 at 4° from c, with a harmonic mean of 19.1. Their density-of-states mass, that of one band with both spins which would hold as many carriers as all their valleys do, is 11.9 mₑ. At the edge's own wavevector, the next band of its spin lies 1.40 eV lower. Among the states within 0.1 eV of the edge, that vertical distance falls to about 0.06 eV. The other spin's edge lies about 0.04 eV lower.", "HSE06 puts the conduction bottom at zone-boundary point k = (0.5, 0.5, 0), so the electrons' masses may differ from these."], "on_the_method": {"known_error": "We have no test on magnets or on bands as narrow as its electrons' and holes', whose masses depend strongly on the functional and the U, and whose real carriers often hop as small polarons."}}, "run_times": {"this_property": ["r²SCAN+U single point with band energies, 5 runs (20 atoms, 192 k-points, spin-polarised): from 45 s (bands at 2 k-points) to 1.9 min (bands at 320 k-points) on 16 vCPUs (AMD EPYC), summing to 7.4 min.", "BoltzTraP2, band interpolation and Boltzmann transport (20 atoms, 11 bands, 401 irreducible k-points): 8 s on 4 vCPUs (AMD EPYC).", "Together these used 2.0 vCPU-hours."]}}